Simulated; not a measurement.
{"formula": "IrAl", "space_group": "Pm-3m", "property": "relaxed structure and ground state", "method": {"name": "vdW-DF-cx", "program": "VASP 6.6.1", "in_general": "The crystal is relaxed with density functional theory in VASP, a plane-wave PAW code, using vdW-DF-cx, a nonlocal van der Waals functional, with spin. DFT starts from a learned potential's guess (PET-MAD or PET-OMat) where that lies near the starting structure, and from the starting structure too where the guess goes far. A few collinear magnetic orders are tried wherever a moment survives, and the relaxation keeps the starting symmetry unless such an order lowers it. All this is at 0 K, for perfectly ordered crystals, without zero-point energy, spin–orbit coupling or a Hubbard U. VASP gives the energies, forces and stresses, and our own optimiser moves the atoms and the cell, with the stress corrected for the finite cutoff."}, "values": {"volume_Å3_per_atom": 13.44, "density_g_per_cm3": 13.54, "formation_energy_eV_per_atom": -0.926, "band_gap_eV": 0.0, "magnetic_order": "none"}, "structure": {"cell": {"a": 2.996}, "sites": [["Ir", "1a", 0, 0, 0], ["Al", "1b", 0.5, 0.5, 0.5]], "relaxed_in": "vdW-DF-cx", "starting_structure": "a calculated one from the Open Quantum Materials Database", "before_relaxation": {"space_group": "Pm-3m", "cell": {"a": 2.998}, "sites": [["Ir", "1a", 0, 0, 0], ["Al", "1b", 0.5, 0.5, 0.5]]}}, "notes_on_the_results": {"notes": ["Relaxed IrAl: space group Pm-3m, 2 atoms in the primitive cell, 13.44 Å³ per atom, 13.54 g/cm³", "Neighbours: Ir has 8 Al at 2.59 Å and 6 Ir at 3.00 Å. Al has 8 Ir at 2.59 Å and 6 Al at 3.00 Å.", "Formation energy: −0.926 eV per atom, from fcc Ir (space group Fm-3m) and fcc Al (space group Fm-3m).", "Magnetism: no moments. No lower state came from starting with parallel spins.", "Band gap (vdW-DF-cx): none, so it is a metal. Its electrons could fill whole bands, but these overlap the next by at least 1.74 eV. The density of states at the Fermi level, averaged over about 0.1 eV, is 0.20 per eV per atom."]}, "run_times": {"this_calculation": ["The learned potential PET-MAD, first guess at the structure, which DFT may not use (2 atoms): 12 s on 4 vCPUs (AMD EPYC).", "VASP, vdW-DF-cx single point, 3 runs (2 atoms, light settings): from 10 s (1,458 k-points) to 31 s (256 k-points, spin-polarised) on 16 vCPUs (AMD EPYC), summing to 54 s.", "The learned potential PET-OMat, finite-difference Hessian to precondition DFT's relaxation, 2 runs (2 atoms): 8 to 9 s each on 4 vCPUs (AMD EPYC).", "VASP, vdW-DF-cx relaxation, 2 runs (2 atoms, 3 steps): 31 s (13×13×13 k-mesh) and 43 s (4,000 k-points) on 16 vCPUs.", "VASP, vdW-DF-cx single point with band energies (2 atoms, 1,458 k-points, bands at 146 k-points): 17 s on 16 vCPUs (AMD EPYC).", "Together these used 41 vCPU-minutes."]}}